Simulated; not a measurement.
{"formula": "Cs3NaU2Se6", "space_group": "C2/m", "property": "magnetic ground state among collinear orders", "method": {"name": "r²SCAN+rVV10", "program": "dft", "known_error": "On compounds of Ce, Yb and the actinides in our tests, it told rightly whether a magnet has a net moment or is an antiferromagnet in 29 of 41, and gave moments to 30 of 43 that have no magnetic order. Its competing phases and elements may have used any of our builds. Put on one zero, their energies agreed within 0.13 meV per atom in nine of ten, but about one magnetic run in fifty ended in another state."}, "notes": ["The moments are spins alone, and a site's is that within a sphere whose radius is about 0.4 of its atom's shortest bond.", "A label such as Se1 counts that element's sites, in the structure's order.", "The values with spin–orbit coupling rest on a further run, with no atom moved and the spins started along c. All the others leave it out. A small change in an actinide's spin doesn't show that the coupling matters little.", "The polarisation is averaged over about 0.1 eV.", "A partly filled 5f shell has several states in r²SCAN, and a calculation can end in one that is up to 0.1 eV per atom above the lowest, with another gap and another ranking of the magnetic orders.", "The moments on uranium are the spins alone, without the orbital moment, which opposes the spin and is usually as large or larger. The real moments on uranium, and their order, may be quite different, or they may vanish.", "The ground state's two gaps alone don't show whether spin–orbit coupling has inverted the bands.", "r²SCAN+rVV10 can give a metal moments that are too large, or that the real one lacks, and can choose the wrong order."], "caution": "Some of these results are doubtful; see the notes after them.", "structure": {"cell": {"a": 7.426, "b": 12.859, "c": 8.635, "beta": 106.41}, "sites": [["Cs", "2a", 0, 0, 0], ["Cs", "4g", 0, 0.3447, 0], ["Na", "2d", 0, 0.5, 0.5], ["U", "4h", 0, 0.1674, 0.5], ["Se", "4i", 0.2054, 0, 0.6837], ["Se", "8j", 0.2427, 0.3204, 0.6905]], "relaxed_in": "r²SCAN+rVV10", "starting_structure": "a calculated one from the Alexandria database"}, "values": {"magnetic_order": "ferromagnetic", "kind_of_order_is_decided_in_this_method": false, "net_moment_μB_per_formula_unit": 4.0, "magnetisation_T": 0.12, "site_moments_μB": {"U": 2.05, "Se1": -0.08, "Se2": -0.08}, "spin_polarisation_at_fermi_level_percent": 100, "whole_band_gap_of_the_insulating_spin_eV": 2.9, "with_spin_orbit": {"sizes_of_spin_moments_μB": {"U": 1.9}, "net_spin_moment_μB_per_formula_unit": 3.77}, "without_it_on_the_same_k_points": {"sizes_of_spin_moments_μB": {"U": 1.98}, "net_spin_moment_μB_per_formula_unit": 4.0}, "list_of_orders": [{"order": "spins opposed in none of the U–U pairs at 4.28 Å, all at 4.30 Å and none at 8.64 Å", "energy_meV_per_magnetic_atom": -12.9}, {"order": "parallel spins", "energy_meV_per_magnetic_atom": 0}, {"order": "spins opposed in none of the U–U pairs at 4.28 Å, none at 4.30 Å and all at 8.64 Å", "energy_meV_per_magnetic_atom": 0.1}, {"order": "spins opposed in all of the U–U pairs at 4.28 Å, all at 4.30 Å and all at 8.64 Å", "energy_meV_per_magnetic_atom": 2.4}]}, "ground_state": {"method": "r²SCAN+rVV10", "program": "dft", "energy_above_hull_meV_per_atom": 0}, "notes_on_the_results": {"notes": ["By their coarse meshes of k-points, the list's energies can be several meV off.", "The magnetic order is undecided, since the states that were compared may fill their orbitals differently. The values are for the one that ends lowest.", "This is the lowest state found from 13 collinear starts. The list's distances and energies, per U, are from rougher runs with fewer k-points, on the structure relaxed from parallel spins. With the two compared states relaxed and with the full k-points, the best other state lies 23 meV per U higher. The list leaves out further states, from +2.5 up.", "The rougher runs and the final ones disagree by far more than their k-points explain, so they probably reached different fillings of the orbitals. So the differences from parallel spins in the list aren't couplings of the spins, and the order is in doubt.", "It is a half-metal, with its gap in the minority spin. r²SCAN puts the filled 5f levels of uranium too high and the empty ones too low, which can close a gap, and then makes its magnetic order and spin polarisation unreliable.", "The ground state's bands, in r²SCAN+rVV10, touch or overlap only slightly, and that functional can close a real gap."]}}